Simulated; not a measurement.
{"formula": "Na4CoIr3S8", "space_group": "R-3m", "property": "relaxed structure and formation energy", "method": {"name": "r²SCAN", "program": "dft", "known_error": "On compounds other than oxides and halides in our tests, it missed measured formation enthalpies by 0.06 eV per atom and volumes by 1.6% on average. Its competing phases and elements may have used any of our builds. Put on one zero, their energies agreed within 0.13 meV per atom in nine of ten, but about one magnetic run in fifty ended in another state."}, "notes": ["A learned potential took the relaxation's first steps, and DFT finished it. No distortion of lower symmetry was looked for, except any that an order of spins or orbitals brings, so the crystal may be unstable against one.", "The values with spin–orbit coupling rest on a further run, with no atom moved. All the others leave it out.", "The hull is built from a list of measured and predicted phases of these elements, in the same method. Most of those were relaxed by a learned potential and then loosely by DFT, which in a few left the potential's cell as it was.", "In our tests the cohesive energies of 22 transition metals missed by 0.4 eV per atom on average, and a compound carries its elements' errors in proportion.", "A label such as Na1 counts that element's sites, in the structure's order.", "Our list of phases has no other structure of this formula, so none was compared."], "caution": "Some of these results are doubtful; see the notes after them.", "values": {"formation_energy_eV_per_atom": -0.839, "energy_above_hull_meV_per_atom": 19, "cohesive_energy_eV_per_atom": 4.22, "band_gap_eV": 0.78, "density_g_per_cm3": 5.87, "volume_Å3_per_atom": 17.39, "magnetic_order": "none", "formation_energy_with_spin_orbit_eV_per_atom": -0.84, "band_gap_with_spin_orbit_eV": 0.74, "dimensions_of_bonding": 3, "is_polar": false, "nearest_neighbours_Å": {"Co–S": 2.33, "Ir–S": 2.39, "Na–S": 2.83}, "neighbours": {"Na1": "6 S at 2.89 Å [NaS₆ octahedron, angles 79 to 101°]", "Na2": "6 S (4 at 2.83 and 2 at 2.84 Å) [NaS₆ octahedron, angles 77 to 103°]", "Co": "6 S at 2.33 Å [CoS₆ octahedron, angles 83 to 97°]", "Ir": "6 S (2 at 2.39 and 4 at 2.40 Å) [IrS₆ octahedron, angles 80 to 100°]", "S1": "3 Ir at 2.39 Å and 3 Na at 2.84 Å", "S2": "1 Co at 2.33 Å, 2 Ir at 2.40 Å and 3 Na (2 at 2.83 and 1 at 2.89 Å)"}, "shortest_distances_of_other_pairs_Å": {"Na–Na": 3.59, "Co–Ir": 3.59, "Ir–Ir": 3.59, "Na–Co": 3.74, "Na–Ir": 3.74}, "lowest_mixture_of_other_formulas": [{"formula": "NaIrS2", "space_group": "P-3m1", "share_of_atoms": 0.75, "formation_energy_eV_per_atom": -0.864, "structure_is_from": "OQMD"}, {"formula": "NaCoS2", "space_group": "P-3m1", "share_of_atoms": 0.25, "formation_energy_eV_per_atom": -0.837, "structure_is_by_analogy": true}], "energy_above_that_mixture_meV_per_atom": 19}, "structure": {"cell": {"a": 7.19, "c": 18.648}, "sites": [["Na", "3a", 0, 0, 0], ["Na", "9e", 0.5, 0, 0], ["Co", "3b", 0, 0, 0.5], ["Ir", "9d", 0.5, 0, 0.5], ["S", "6c", 0, 0, 0.2297], ["S", "18h", 0.1625, 0.8375, 0.5622]], "relaxed_in": "r²SCAN", "before_relaxation": {"source": "a calculated one from the Alexandria database", "space_group": "R-3m", "cell": {"a": 7.258, "c": 18.706}, "sites": [["Na", "3a", 0, 0, 0], ["Na", "9e", 0.5, 0, 0], ["Co", "3b", 0, 0, 0.5], ["Ir", "9d", 0.5, 0, 0.5], ["S", "6c", 0, 0, 0.2288], ["S", "18h", 0.162, 0.838, 0.5609]]}}, "notes_on_the_results": {"notes": ["Through its 6 S, Na1 shares edges with 6 Na and 6 Ir, and corners with 6 Co. Through its 6 S, Na2 shares edges with 6 Na, 2 Co and 4 Ir, and corners with 6 Ir. Through its 6 S, Co shares edges with 6 Na and 6 Ir, and corners with 6 Na. Through its 6 S, Ir shares edges with 6 Na, 2 Co and 4 Ir, and corners with 6 Na.", "The formation energy is relative to bcc Na, ferromagnetic fcc Co (lower in r²SCAN than its usual form), fcc Ir and orthorhombic S₈.", "No lower state came from starting with parallel or opposed spins.", "Whether the band gap is direct is left open, since the calculated cell is nearly 4 copies of a smaller one, whose bands it folds together.", "At its size, the gap in r²SCAN is typically 20 to 40% too narrow, by our tests, and can be under half the real one."]}, "run_times": {"relaxation_and_ground_state": ["The learned potential PET-OMat, first guess at the structure, which DFT may not use (16 atoms): 7 s on 4 vCPUs (Intel Xeon).", "r²SCAN single point, 6 runs (16 atoms): from 5 s (50 k-points, light settings) to 16 s (200 k-points) on 4 vCPUs, summing to 58 s.", "r²SCAN single point, 5 runs (spin-polarised, light settings): from 7 s (16 atoms, 128 k-points) to 49 s (32 atoms, 64 k-points) on 16 vCPUs (Intel Xeon), summing to 2.1 min.", "r²SCAN relaxation, 5 runs (6 steps): from 8 s (16 atoms, 4×4×4 k-mesh) to 29 s (32 atoms, 64 k-points, spin-polarised) on 16 vCPUs, summing to 95 s.", "r²SCAN single point with band energies (16 atoms, 108 k-points, bands at 62 k-points): 6 s on 16 vCPUs (AMD EPYC).", "r²SCAN single point with band energies (16 atoms, 108 k-points, bands at 7 k-points): 20 s on 4 vCPUs (Intel Xeon).", "r²SCAN+SOC single point with band energies (16 atoms, 50 k-points, bands at 10 k-points): 12 s on 16 vCPUs (Intel Xeon).", "Together these used 70 vCPU-minutes."]}}